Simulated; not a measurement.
{"formula": "PdBe12", "space_group": "I4/mmm", "property": "electric field gradients and quadrupole couplings", "method": {"name": "r²SCAN", "program": "our DFT code", "known_error": "In our tests on 74 crystals, 83 quadrupole couplings of various elements lay typically 10% from the measured ones, and within 25% four times in five, though small ones can be far off."}, "notes": ["The gradients are for atoms at rest. Vzz is the tensor's principal value of largest size. A coupling is the size of eQVzz/h, for the isotope's tabulated quadrupole moment Q (Stone, IAEA, INDC(NDS)-0833, 2021). A site's number counts its element's sites in the structure's order.", "The gradient at Pd is what is left of large parts that cancel. In our repeats of gradients over 0.3 × 10²¹ V/m² that passed our other checks, our DFT code's and VASP's sizes differed by over a quarter at 3 of 36 sites of Pd and 12 of 55 of Pt."], "caution": "Some of these results are doubtful; see the notes after them.", "structure": {"cell": {"a": 7.256, "c": 4.182}, "sites": [["Pd", "2a", 0, 0, 0], ["Be", "8f", 0.25, 0.25, 0.25], ["Be", "8i", 0.3489, 0, 0], ["Be", "8j", 0.2758, 0.5, 0]], "relaxed_in": "r²SCAN", "starting_structure": "a calculated one from the Materials Project"}, "values": {"sites": {"Pd": {"Vzz_1e21_V_per_m2": 1.77, "asymmetry": 0.0, "isotope": "105Pd", "quadrupole_coupling_size_MHz": 28.2, "highest_NQR_line_MHz": 8.45}, "Be1": {"Vzz_1e21_V_per_m2": 0.4, "asymmetry": 0.08, "Vzz_axis": "at 63° to its shortest bond (to Be)", "isotope": "9Be", "quadrupole_coupling_size_MHz": 0.515, "highest_NQR_line_MHz": 0.258}, "Be2": {"Vzz_1e21_V_per_m2": -0.14, "asymmetry": 0.26, "Vzz_axis": "at right angles to c", "isotope": "9Be", "quadrupole_coupling_size_MHz": 0.184, "highest_NQR_line_MHz": 0.093}, "Be3": {"Vzz_1e21_V_per_m2": -0.29, "asymmetry": 0.91, "Vzz_axis": "at right angles to c", "isotope": "9Be", "quadrupole_coupling_size_MHz": 0.371, "highest_NQR_line_MHz": 0.21}}}, "ground_state": {"method": "r²SCAN", "program": "our DFT code", "energy_above_hull_meV_per_atom": 88, "magnetic_order": "none"}, "notes_on_the_results": {"notes": ["At Pd, a coarser mesh of k-points may change the gradient by up to a quarter, or by 0.04 × 10²¹ V/m² where it is small.", "Where the asymmetry is near 1, Vzz's sign and axis say little."]}, "run_times": {"this_property": ["Our DFT code, r²SCAN single point with electric field gradients (13 atoms, 2,048 k-points): 7 s on 16 vCPUs (AMD EPYC).", "Our DFT code, r²SCAN single point with electric field gradients (13 atoms, 768 k-points): 9 s on 4 vCPUs (AMD EPYC).", "Together these used 2.5 vCPU-minutes."]}}